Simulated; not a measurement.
{"material": "Ca₀.₅Pb₀.₅ZrO₃/SrZrO₃ on Ca₀.₅Pb₀.₅ZrO₃(001)", "family": "junctions of perovskite oxides", "design": {"substrate": "Ca0.5Pb0.5ZrO3", "face": "001", "first": "Ca0.5Pb0.5ZrO3", "second": "SrZrO3"}, "junction": "Ca₀.₅Pb₀.₅ZrO₃/SrZrO₃ on Ca₀.₅Pb₀.₅ZrO₃(001)", "structure": "perovskite", "substrate": "Ca₀.₅Pb₀.₅ZrO₃", "face": "(001)", "method": {"program": "dft", "version": "0.2.0 for most permittivities and relaxations of superlattices", "settings": "PAW at 520 eV. Each layer is relaxed in r²SCAN as a strained bulk crystal. Its band edges are those of a dielectric-dependent hybrid, which is PBE0 with its share of exact exchange set once to the inverse of the layer's electronic permittivity in r²SCAN. r²SCAN adds the shifts from a finer k-mesh and from spin–orbit coupling. The potentials at the atoms of an r²SCAN superlattice line up the two layers, whose middles are held while the interfaces relax, and the barriers are the mean of its two interfaces'."}, "check_against_measurements": {"summary": "The barrier for holes was compared with five measured junctions (Schafranek et al., 2011; Treske et al., 2015; Baniecki et al., 2017; Kim et al., 2019; Hoffmann et al., 2026), which are too few for a verdict. Two of the five are photoemission values that their authors think 0.3 and 0.4 eV too small, and two more junctions were left out since laboratories disagree. Its mean error was 0.58 eV in a value, more than the measured values' mean size of 0.34 eV, and 0.43 eV in a change between two junctions, which beats predicting no change (0.73 eV) only through one of the five. Two barriers calculated as 1.1 eV were measured as 0.16 and 0.30 eV, and one calculated as −0.54 eV as 0.15 eV. HSE06, which hadn't been chosen beforehand, did better on the same five, with 0.37 eV in a value and 0.16 eV in a change. The barrier for electrons did worse than predicting no change, with a mean error of 1.2 eV on six junctions, whose values were derived from valence offsets and gaps, or from tunnelling fits that their authors call underestimates (Kim et al., 2017 and 2019; Cho et al., 2021). Alloys and the gaps are unchecked.", "properties": {"barrier for holes": {"bar": "missed, with too few cases, an error in a change of 0.43 eV, against a bar of 0.35 and 0.73 for predicting no change, and an error in a value of 0.58 eV, against a bar of 0.17", "least_change_taken_as_resolved": "0.75 eV"}}, "failed": {"barrier for electrons": "an error in a change of 0.83 eV, against a bar of 0.13 and 0.27 for predicting no change"}}, "warnings": "An alloy is one small ordered cell, the interfaces are undoped, and the atoms don't vibrate. Whether a layer could be grown, or would relax its strain, separate or take another structure, is untested. Each bulk layer keeps a centre of inversion, so a ferroelectric is calculated unpolarised. The superlattice's free planes can polarise. In five junctions with a titanate, barring their moves in the plane changed the r²SCAN line-up by up to 0.05 eV. Relaxed in the DFT code's r²SCAN, eleven alloys' lattice constants lay from 0.1% below to 0.8% above the interpolated ones, so an alloy's strains can be out by that much. Two B cations in equal amounts are in rock-salt order, whose gap may be far from a random alloy's. The layers share an AO plane at one interface and a BO₂ plane at the other, and the barriers are the mean of the two. Those planes leave no charge even where the cations' valences differ, so any electron gas is left out.", "definitions": "The barrier for electrons is the second layer's conduction edge less the first's, and that for holes is the first's valence edge less the second's. Of the four methods, the last is the result, and the only one that the check against measurements speaks of. The substrate only sets the lattice in the plane. Strain is positive under tension, against a lattice that in an alloy is interpolated linearly between calculated ones.", "barriers_from_the_first_layer_into_the_second_eV": {"r²SCAN": {"electrons": -0.069, "holes": 1.017}, "HSE06": {"electrons": -0.099, "holes": 1.318}, "dielectric-dependent hybrid": {"electrons": 0.031, "holes": 1.486}, "that hybrid with spin–orbit coupling": {"electrons": 0.074, "holes": 1.494}}, "calculated_alignment": "between straddling and staggered, as one barrier is under 0.1 eV", "layers": [{"material": "Ca₀.₅Pb₀.₅ZrO₃", "is_an_ordered_model_of_an_alloy": true, "strains_along_the_cell_vectors_in_the_plane_percent": [0.0, 0.0], "principal_strains_in_the_plane_percent": [0.0, 0.0], "strain_along_the_growth_percent": 0.04, "mean_bonds_A": {"Zr–O": 2.104}, "mean_B_O_B_angles_degrees": {"in the plane": 151.2, "across the plane": 150.3}, "electronic_permittivity_r2scan": 5.03, "share_of_exact_exchange": 0.199, "orbitals_of_the_edges_r2scan": {"valence": {"O 2p": 0.746, "Pb 6s": 0.244, "Pb 6p": 0.006}, "conduction": {"O 2p": 0.012, "Zr 4d": 0.944, "Pb 6p": 0.035}}, "gap_eV": {"r²SCAN": 3.332, "HSE06": 4.079, "dielectric-dependent hybrid": 4.401, "that hybrid with spin–orbit coupling": 4.344}, "structure_before_relaxing_A": {"symbols": ["O", "O", "O", "O", "O", "O", "O", "O", "O", "O", "O", "O", "Zr", "Zr", "Zr", "Zr", "Ca", "Pb", "Ca", "Pb"], "cell": [[5.758, 0.0, 0.0], [0.0, 5.758, 0.0], [0.0, 0.0, 8.144]], "positions": [[1.29555, 1.58345, -0.203576], [4.17455, 1.29555, 0.203576], [1.58345, 4.46245, -0.203576], [4.46245, 4.17455, 0.203576], [0.287934, 0.0, 2.036], [2.591066, 2.879, 2.036], [1.29555, 1.58345, 4.275576], [4.17455, 1.29555, 3.868424], [1.58345, 4.46245, 4.275576], [4.46245, 4.17455, 3.868424], [-0.287934, 0.0, 6.108], [3.166934, 2.879, 6.108], [0.0, 0.0, 0.0], [2.879, 2.879, 0.0], [0.0, 0.0, 4.072], [2.879, 2.879, 4.072], [2.879, 0.0, 2.036], [0.0, 2.879, 2.036], [2.879, 0.0, 6.108], [0.0, 2.879, 6.108]]}, "structure_after_relaxing_A": {"symbols": ["O", "O", "O", "O", "O", "O", "O", "O", "O", "O", "O", "O", "Zr", "Zr", "Zr", "Zr", "Ca", "Pb", "Ca", "Pb"], "cell": [[5.758, 0.0, 0.0], [0.0, 5.758, 0.0], [0.0, 0.0, 8.146862]], "positions": [[1.225918, 1.652023, 7.784355], [4.039488, 1.165389, 0.418962], [1.718512, 4.592611, 7.727899], [4.532082, 4.105977, 0.362507], [0.569071, 0.016708, 2.036715], [2.431291, 3.127254, 2.036715], [1.225918, 1.652023, 4.435938], [4.039488, 1.165389, 3.654469], [1.718512, 4.592611, 4.492393], [4.532082, 4.105977, 3.710924], [5.188929, -0.016708, 6.110146], [3.326709, 2.630746, 6.110146], [-0.0, -0.0, -0.0], [2.879, 2.879, -0.0], [-0.0, -0.0, 4.073431], [2.879, 2.879, 4.073431], [2.927114, -0.226347, 2.036715], [-0.061565, 2.748565, 2.036715], [2.830886, 0.226347, 6.110146], [0.061565, 3.009435, 6.110146]]}}, {"material": "SrZrO₃", "is_an_ordered_model_of_an_alloy": false, "strains_along_the_cell_vectors_in_the_plane_percent": [-0.93, -0.93], "principal_strains_in_the_plane_percent": [-0.93, -0.93], "strain_along_the_growth_percent": 0.57, "mean_bonds_A": {"Zr–O": 2.094}, "mean_B_O_B_angles_degrees": {"in the plane": 154.9, "across the plane": 157.0}, "electronic_permittivity_r2scan": 4.25, "share_of_exact_exchange": 0.235, "orbitals_of_the_edges_r2scan": {"valence": {"O 2p": 0.978, "Sr 5s": 0.009}, "conduction": {"O 2p": 0.026, "Zr 4d": 0.974}}, "gap_eV": {"r²SCAN": 4.28, "HSE06": 5.298, "dielectric-dependent hybrid": 5.919, "that hybrid with spin–orbit coupling": 5.912}, "structure_before_relaxing_A": {"symbols": ["O", "O", "O", "O", "O", "O", "O", "O", "O", "O", "O", "O", "Zr", "Zr", "Zr", "Zr", "Sr", "Sr", "Sr", "Sr"], "cell": [[5.758, 0.0, 0.0], [0.0, 5.758, 0.0], [0.0, 0.0, 8.266167]], "positions": [[1.29555, 1.58345, -0.206639], [4.17455, 1.29555, 0.206639], [1.58345, 4.46245, -0.206639], [4.46245, 4.17455, 0.206639], [0.287921, 0.0, 2.066542], [2.591079, 2.879, 2.066542], [1.29555, 1.58345, 4.339723], [4.17455, 1.29555, 3.926444], [1.58345, 4.46245, 4.339723], [4.46245, 4.17455, 3.926444], [-0.287921, 0.0, 6.199625], [3.166921, 2.879, 6.199625], [0.0, 0.0, 0.0], [2.879, 2.879, 0.0], [0.0, 0.0, 4.133084], [2.879, 2.879, 4.133084], [2.879, 0.0, 2.066542], [0.0, 2.879, 2.066542], [2.879, 0.0, 6.199625], [0.0, 2.879, 6.199625]]}, "structure_after_relaxing_A": {"symbols": ["O", "O", "O", "O", "O", "O", "O", "O", "O", "O", "O", "O", "Zr", "Zr", "Zr", "Zr", "Sr", "Sr", "Sr", "Sr"], "cell": [[5.758, 0.0, 0.0], [0.0, 5.758, 0.0], [0.0, 0.0, 8.267091]], "positions": [[1.207002, 1.672621, 7.955374], [4.086002, 1.206379, 0.311716], [1.671998, 4.551621, 7.955374], [4.550998, 4.085379, 0.311716], [0.409171, 0.100003, 2.066773], [2.469829, 2.979003, 2.066773], [1.207002, 1.672621, 4.445262], [4.086002, 1.206379, 3.821829], [1.671998, 4.551621, 4.445262], [4.550998, 4.085379, 3.821829], [5.348829, -0.100003, 6.200318], [3.288171, 2.778997, 6.200318], [0.0, 0.0, 0.0], [2.879, 2.879, 0.0], [0.0, 0.0, 4.133545], [2.879, 2.879, 4.133545], [2.910178, -0.170375, 2.066773], [-0.031178, 2.708625, 2.066773], [2.847822, 0.170375, 6.200318], [0.031178, 3.049375, 6.200318]]}}], "superlattice": {"thicknesses_A": {"Ca₀.₅Pb₀.₅ZrO₃": 22.4, "SrZrO₃": 26.9}, "atoms_held": [1, 3, 6, 8, 11, 14, 17, 20, 23, 26, 29, 31, 34, 36, 39, 42, 45, 48, 51, 53, 56, 59, 63, 66, 70, 73, 76, 79, 82, 85, 89, 92, 95, 98, 102, 105, 108, 111, 115, 118], "structure_before_relaxing_A": {"symbols": ["O", "O", "O", "O", "O", "O", "O", "O", "O", "O", "O", "O", "O", "O", "O", "O", "O", "O", "O", "O", "O", "O", "O", "O", "O", "O", "O", "O", "O", "O", "O", "O", "O", "Zr", "Zr", "Zr", "Zr", "Zr", "Zr", "Zr", "Zr", "Zr", "Zr", "Zr", "Ca", "Ca", "Ca", "Pb", "Pb", "Pb", "Ca", "Ca", "Pb", "Pb", "Pb", "O", "O", "O", "O", "O", "O", "O", "O", "O", "O", "O", "O", "O", "O", "O", "O", "O", "O", "O", "O", "O", "O", "O", "O", "O", "O", "O", "O", "O", "O", "O", "O", "O", "O", "O", "O", "O", "O", "O", "Zr", "Zr", "Zr", "Zr", "Zr", "Zr", "Zr", "Zr", "Zr", "Zr", "Zr", "Zr", "Zr", "Sr", "Sr", "Sr", "Sr", "Sr", "Sr", "Sr", "Sr", "Sr", "Sr", "Sr", "Sr", "Sr"], "cell": [[5.758, 0.0, 0.0], [0.0, 5.758, 0.0], [0.0, 0.0, 49.271916]], "positions": [[1.225918, 1.652023, 48.90941], [1.225918, 1.652023, 7.784355], [1.225918, 1.652023, 15.931217], [4.039488, 1.165389, 8.565824], [4.039488, 1.165389, 16.712686], [1.718512, 4.592611, 48.852954], [1.718512, 4.592611, 7.727899], [1.718512, 4.592611, 15.874761], [4.532082, 4.105977, 8.509369], [4.532082, 4.105977, 16.656231], [0.569071, 0.016708, 2.036715], [0.569071, 0.016708, 10.183577], [0.569071, 0.016708, 18.330439], [2.431291, 3.127254, 2.036715], [2.431291, 3.127254, 10.183577], [2.431291, 3.127254, 18.330439], [1.225918, 1.652023, 4.435938], [1.225918, 1.652023, 12.5828], [1.225918, 1.652023, 20.729662], [4.039488, 1.165389, 3.654469], [4.039488, 1.165389, 11.801331], [4.039488, 1.165389, 19.948193], [1.718512, 4.592611, 4.492393], [1.718512, 4.592611, 12.639255], [1.718512, 4.592611, 20.786117], [4.532082, 4.105977, 3.710924], [4.532082, 4.105977, 11.857786], [4.532082, 4.105977, 20.004648], [5.188929, 5.741292, 6.110146], [5.188929, 5.741292, 14.257008], [3.326709, 2.630746, 6.110146], [3.326709, 2.630746, 14.257008], [3.326709, 2.630746, 22.40387], [0.0, 0.0, 0.0], [0.0, 0.0, 8.146862], [0.0, 0.0, 16.293724], [2.879, 2.879, 8.146862], [2.879, 2.879, 16.293724], [0.0, 0.0, 4.073431], [0.0, 0.0, 12.220293], [0.0, 0.0, 20.367155], [2.879, 2.879, 4.073431], [2.879, 2.879, 12.220293], [2.879, 2.879, 20.367155], [2.927114, 5.531653, 2.036715], [2.927114, 5.531653, 10.183577], [2.927114, 5.531653, 18.330439], [5.696435, 2.748565, 2.036715], [5.696435, 2.748565, 10.183577], [5.696435, 2.748565, 18.330439], [2.830886, 0.226347, 6.110146], [2.830886, 0.226347, 14.257008], [0.061565, 3.009435, 6.110146], [0.061565, 3.009435, 14.257008], [0.061565, 3.009435, 22.40387], [1.207002, 1.672621, 24.158926], [1.207002, 1.672621, 32.426017], [1.207002, 1.672621, 40.693108], [4.086002, 1.206379, 24.782359], [4.086002, 1.206379, 33.04945], [4.086002, 1.206379, 41.316541], [4.086002, 1.206379, 0.311716], [1.671998, 4.551621, 24.158926], [1.671998, 4.551621, 32.426017], [1.671998, 4.551621, 40.693108], [4.550998, 4.085379, 24.782359], [4.550998, 4.085379, 33.04945], [4.550998, 4.085379, 41.316541], [4.550998, 4.085379, 0.311716], [0.409171, 0.100003, 26.537416], [0.409171, 0.100003, 34.804507], [0.409171, 0.100003, 43.071598], [2.469829, 2.979003, 26.537416], [2.469829, 2.979003, 34.804507], [2.469829, 2.979003, 43.071598], [1.207002, 1.672621, 28.915905], [1.207002, 1.672621, 37.182996], [1.207002, 1.672621, 45.450087], [4.086002, 1.206379, 28.292472], [4.086002, 1.206379, 36.559563], [4.086002, 1.206379, 44.826654], [1.671998, 4.551621, 28.915905], [1.671998, 4.551621, 37.182996], [1.671998, 4.551621, 45.450087], [4.550998, 4.085379, 28.292472], [4.550998, 4.085379, 36.559563], [4.550998, 4.085379, 44.826654], [5.348829, 5.657997, 22.40387], [5.348829, 5.657997, 30.670961], [5.348829, 5.657997, 38.938052], [5.348829, 5.657997, 47.205143], [3.288171, 2.778997, 30.670961], [3.288171, 2.778997, 38.938052], [3.288171, 2.778997, 47.205143], [0.0, 0.0, 24.470643], [0.0, 0.0, 32.737734], [0.0, 0.0, 41.004825], [2.879, 2.879, 24.470643], [2.879, 2.879, 32.737734], [2.879, 2.879, 41.004825], [2.879, 2.879, 0.0], [0.0, 0.0, 28.604188], [0.0, 0.0, 36.871279], [0.0, 0.0, 45.13837], [2.879, 2.879, 28.604188], [2.879, 2.879, 36.871279], [2.879, 2.879, 45.13837], [2.910178, 5.587625, 26.537416], [2.910178, 5.587625, 34.804507], [2.910178, 5.587625, 43.071598], [5.726822, 2.708625, 26.537416], [5.726822, 2.708625, 34.804507], [5.726822, 2.708625, 43.071598], [2.847822, 0.170375, 22.40387], [2.847822, 0.170375, 30.670961], [2.847822, 0.170375, 38.938052], [2.847822, 0.170375, 47.205143], [0.031178, 3.049375, 30.670961], [0.031178, 3.049375, 38.938052], [0.031178, 3.049375, 47.205143]]}, "structure_after_relaxing_A": {"symbols": ["O", "O", "O", "O", "O", "O", "O", "O", "O", "O", "O", "O", "O", "O", "O", "O", "O", "O", "O", "O", "O", "O", "O", "O", "O", "O", "O", "O", "O", "O", "O", "O", "O", "Zr", "Zr", "Zr", "Zr", "Zr", "Zr", "Zr", "Zr", "Zr", "Zr", "Zr", "Ca", "Ca", "Ca", "Pb", "Pb", "Pb", "Ca", "Ca", "Pb", "Pb", "Pb", "O", "O", "O", "O", "O", "O", "O", "O", "O", "O", "O", "O", "O", "O", "O", "O", "O", "O", "O", "O", "O", "O", "O", "O", "O", "O", "O", "O", "O", "O", "O", "O", "O", "O", "O", "O", "O", "O", "O", "Zr", "Zr", "Zr", "Zr", "Zr", "Zr", "Zr", "Zr", "Zr", "Zr", "Zr", "Zr", "Zr", "Sr", "Sr", "Sr", "Sr", "Sr", "Sr", "Sr", "Sr", "Sr", "Sr", "Sr", "Sr", "Sr"], "cell": [[5.758, 0.0, 0.0], [0.0, 5.758, 0.0], [0.0, 0.0, 49.271916]], "positions": [[1.195047, 1.652792, 48.892037], [1.225918, 1.652023, 7.784355], [1.21896, 1.658945, 15.92515], [4.039488, 1.165389, 8.565824], [4.036404, 1.160251, 16.708998], [1.623789, 4.506483, 48.895332], [1.718512, 4.592611, 7.727899], [1.722726, 4.596566, 15.877013], [4.532082, 4.105977, 8.509369], [4.535534, 4.103983, 16.655908], [0.556362, -0.009146, 2.039374], [0.569071, 0.016708, 10.183577], [0.570435, 0.052246, 18.315332], [2.442386, 3.121162, 2.036873], [2.431291, 3.127254, 10.183577], [2.42588, 3.106409, 18.315124], [1.225564, 1.651171, 4.433824], [1.225918, 1.652023, 12.5828], [1.206434, 1.662962, 20.709317], [4.028924, 1.153836, 3.659466], [4.039488, 1.165389, 11.801331], [4.024634, 1.160432, 19.978907], [1.717804, 4.59089, 4.486046], [1.718512, 4.592611, 12.639255], [1.668258, 4.553423, 20.685111], [4.536117, 4.102052, 3.70487], [4.532082, 4.105977, 11.857786], [4.488377, 4.138185, 19.998514], [5.186951, 5.732783, 6.110226], [5.188929, 5.741292, 14.257008], [3.328426, 2.632023, 6.109963], [3.326709, 2.630746, 14.257008], [3.281422, 2.766318, 22.420458], [-0.000632, 0.016998, 0.008479], [0.0, 0.0, 8.146862], [-0.00208, 0.000198, 16.285557], [2.879, 2.879, 8.146862], [2.882789, 2.876993, 16.289068], [-0.00579, 0.010858, 4.075377], [0.0, 0.0, 12.220293], [0.005768, -0.017724, 20.34299], [2.882518, 2.87488, 4.072569], [2.879, 2.879, 12.220293], [2.869498, 2.869865, 20.353018], [2.917439, 5.520733, 2.048852], [2.927114, 5.531653, 10.183577], [2.924816, 5.520539, 18.327406], [5.709311, 2.810502, 2.003619], [5.696435, 2.748565, 10.183577], [5.709267, 2.738814, 18.335581], [2.829402, 0.224955, 6.106383], [2.830886, 0.226347, 14.257008], [0.064813, 3.018007, 6.106942], [0.061565, 3.009435, 14.257008], [0.049602, 2.908925, 22.451631], [1.220357, 1.674458, 24.202219], [1.207002, 1.672621, 32.426017], [1.205733, 1.673629, 40.694896], [4.110968, 1.233071, 24.821444], [4.086002, 1.206379, 33.04945], [4.084751, 1.206093, 41.316212], [3.993687, 1.120187, 0.367804], [1.709392, 4.586379, 24.222107], [1.671998, 4.551621, 32.426017], [1.672084, 4.552196, 40.69363], [4.529944, 4.118732, 24.856449], [4.550998, 4.085379, 33.04945], [4.550432, 4.085149, 41.31608], [4.524966, 4.081434, 0.290002], [0.414527, 0.111988, 26.55316], [0.409171, 0.100003, 34.804507], [0.408068, 0.097535, 43.072638], [2.463135, 2.967437, 26.556219], [2.469829, 2.979003, 34.804507], [2.469643, 2.980636, 43.072265], [1.210598, 1.669854, 28.932695], [1.207002, 1.672621, 37.182996], [1.211062, 1.667542, 45.446823], [4.091478, 1.210274, 28.307668], [4.086002, 1.206379, 36.559563], [4.087716, 1.20998, 44.812413], [1.672373, 4.550008, 28.927219], [1.671998, 4.551621, 37.182996], [1.65991, 4.540181, 45.455407], [4.5497, 4.086867, 28.302122], [4.550998, 4.085379, 36.559563], [4.545068, 4.08901, 44.828879], [5.347932, 5.779333, 22.419398], [5.346265, 5.655568, 30.677209], [5.348829, 5.657997, 38.938052], [5.330027, 5.668261, 47.207909], [3.292219, 2.779191, 30.678231], [3.288171, 2.778997, 38.938052], [3.305018, 2.760387, 47.207469], [-0.001259, -0.024352, 24.488395], [0.0, 0.0, 32.737734], [-0.000571, 0.000203, 41.00597], [2.892727, 2.884341, 24.506773], [2.879, 2.879, 32.737734], [2.878703, 2.878985, 41.003907], [2.85449, 2.858315, -0.016038], [0.001514, -0.001683, 28.614071], [0.0, 0.0, 36.871279], [-0.005101, 0.006071, 45.141986], [2.879898, 2.879176, 28.61841], [2.879, 2.879, 36.871279], [2.879948, 2.875689, 45.135894], [2.909827, 5.593435, 26.555943], [2.910178, 5.587625, 34.804507], [2.907883, 5.586538, 43.068732], [5.727522, 2.693693, 26.564253], [5.726822, 2.708625, 34.804507], [5.726105, 2.710852, 43.070933], [2.846496, 0.155875, 22.419211], [2.848749, 0.171599, 30.677954], [2.847822, 0.170375, 38.938052], [2.838284, 0.15677, 47.206368], [0.030797, 3.049973, 30.678702], [0.031178, 3.049375, 38.938052], [0.035819, 3.076371, 47.180582]]}}, "run_times": ["r²SCAN relaxation of a strained layer in the DFT code, 4 runs (20 atoms): 28 to 84 s each on 16 vCPUs (AMD EPYC, Intel Xeon).", "r²SCAN bands and permittivity of a strained layer in the DFT code, 2 runs (20 atoms): 57 to 121 s each on 16 vCPUs (AMD EPYC, Intel Xeon).", "r²SCAN, HSE06, dielectric-dependent hybrid and spin–orbit levels of a strained layer in the DFT code, 2 runs (20 atoms): 119 to 275 s each on 16 vCPUs (AMD EPYC, Intel Xeon).", "r²SCAN relaxation of the superlattice (120 atoms): 336 s on 16 vCPUs (Intel Xeon)."]}